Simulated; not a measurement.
{"material": "amorphous As₃₂Ge₃₂Se₃₆", "nominal_atomic_percent": {"As": 32.0, "Ge": 32.0, "Se": 36.0}, "how_its_cells_were_made": "A learned potential (a NEP) cooled 6 melts of about 100 atoms (starting temperature 1200 K) at 0.7 K/ps, under 0.3 GPa, and another, PET-MAD, annealed them. VASP, in r²SCAN+rVV10 without spin, then relaxed each glass's atoms and volume at 0 K. The melts were cooled under a load, which was chosen to bring six trial glasses near their measured densities. So fast a quench leaves more disorder than a real glass has, and the composition may really crystallise or unmix.", "cell": "Number 4 of 6. One cell's values scatter about the glass's.", "atoms_in_the_cell": {"As": 32, "Ge": 32, "Se": 36}, "structure": {"method": "A learned potential's quench, last relaxed in r²SCAN+rVV10 by our DFT code.", "cubic_cell_side_angstrom": 13.888, "positions_angstrom": {"As": [[10.48, 1.62, 9.08], [7.6, 0.04, 3.32], [12.11, 13.68, 8.74], [6.61, 8.16, 11.9], [11.97, 6.4, 8.32], [1.8, 9.01, 3.81], [9.1, 5.06, 12.05], [7.27, 4.43, 13.54], [12.3, 8.74, 11.4], [8.85, 13.81, 8.34], [5.98, 0.46, 5.16], [5.55, 5.97, 11.25], [7.35, 8.67, 9.52], [9.51, 7.47, 9.87], [1.5, 1.84, 4.39], [8.36, 3.55, 6.28], [6.61, 6.38, 9.08], [13.05, 7.41, 1.26], [3.54, 6.99, 6.08], [0.3, 0.93, 9.46], [0.1, 6.09, 6.98], [13.52, 3.28, 9.87], [13.32, 6.48, 11.49], [12.34, 10.7, 0.86], [8.99, 7.5, 12.34], [10.46, 1.44, 11.6], [1.37, 13.36, 3.57], [12.7, 9.19, 4.84], [8.68, 5.11, 9.55], [0.52, 6.29, 2.92], [1.1, 1.42, 7.1], [8.27, 0.52, 12.24]], "Ge": [[9.32, 9.12, 2.63], [11.54, 13.08, 11.1], [5.71, 6.04, 6.74], [4.01, 3.7, 3.74], [3.55, 1.6, 9.98], [6.61, 2.36, 12.45], [0.34, 10.15, 11.9], [12.37, 8.75, 8.93], [7.16, 5.98, 3.5], [0.89, 9.03, 0.26], [9.92, 6.79, 6.9], [11.78, 9.07, 2.57], [13.78, 3.62, 7.38], [4.05, 7.85, 3.74], [1.76, 10.11, 9.81], [10.54, 9.05, 6.08], [12.55, 12.82, 1.99], [12.84, 2.02, 3.94], [4.7, 11.36, 3.86], [11.81, 5.84, 13.53], [13.68, 3.98, 2.48], [8.09, 1.09, 6.32], [8.84, 2.61, 0.71], [5.32, 12.87, 13.88], [3.67, 13.07, 10.65], [7.19, 0.3, 10.04], [2.05, 3.58, 10.41], [3.4, 6.86, 10.49], [8.41, 3.82, 3.8], [10.2, 11.61, 0.14], [1.76, 6.48, 12.25], [12.9, 6.7, 4.85]], "Se": [[2.07, 2.98, 2.2], [2.55, 5.01, 5.27], [4.73, 1.42, 13.5], [2.3, 12.21, 8.9], [4.4, 13.24, 2.41], [2.84, 7.66, 0.12], [2.87, 10.63, 5.23], [10.63, 5.94, 4.72], [6.01, 12.03, 5.76], [9.59, 0.34, 4.63], [6.98, 2.3, 2.47], [13.63, 12.5, 12.19], [12.86, 3.71, 0.25], [12.95, 12.76, 4.32], [10.57, 13.82, 1.06], [9.88, 11.42, 11.65], [3.87, 8.98, 9.59], [11.94, 2.65, 6.19], [8.91, 10.2, 4.7], [5.82, 12.29, 9.92], [3.13, 12.21, 12.75], [8.29, 10.55, 0.98], [10.25, 3.79, 2.33], [4.88, 5.86, 2.5], [5.9, 2.46, 10.0], [2.97, 5.16, 8.85], [5.94, 3.72, 6.31], [3.46, 1.48, 7.58], [0.54, 9.42, 7.92], [7.17, 7.38, 5.42], [1.63, 10.53, 1.97], [2.42, 4.22, 12.66], [8.24, 7.17, 1.77], [5.54, 9.46, 2.74], [0.63, 0.07, 1.35], [10.76, 10.35, 8.11]]}}, "density": {"method": "The volume that VASP's r²SCAN+rVV10 gave after the learned potential's quench.", "known_error": "It was about 4% under the measured density in 32 chalcogenide glasses and films.", "g_per_cm3": 4.69}, "thermal_conductivity": {"method": "Calculated by the harmonic theory of Allen and Feldman, in r²SCAN+rVV10 without spin, by our plane-wave PAW DFT code. That relaxed the cell's atoms again at its volume, to 0.003 eV/Å, and found its force constants by perturbation theory, at 300 eV and Γ. They were interpolated to 4×4×4 wavevectors, with the long-ranged forces of the Born charges. A mode's diffusivity sums its couplings to the others by the heat flux, and we gave that sum's delta function a Gaussian's standard deviation of 0.46 meV, which is four spacings of the lower half of the modes. The modes have Bose–Einstein statistics, and the structure is frozen at every temperature. Anharmonicity, the long free paths of sound waves, any electrons' heat and a film's interfaces are left out.", "known_error": "It usually reads low, and it failed its check on changes. For about 35 chalcogenide glasses and films at room temperature, it gave a median of about 0.75 of the measured value, and 0.6 to 1.15 for eight in ten. Most bulk selenides read about 0.7, as did Ge₂Sb₂Te₅, the best-measured film, while one laboratory's films and two Te-rich glasses mostly read high. It followed the changes among bulk Ge–Ga–Se glasses, but among like tellurides it did worse than assuming none. Other temperatures are unchecked, and many such glasses soften or crystallise below 600 K.", "at_300_k_w_per_m_k": 0.175, "along_x_y_and_z_at_300_k_w_per_m_k": [0.176, 0.175, 0.176], "by_temperature_w_per_m_k": {"100 K": 0.155, "150 K": 0.167, "200 K": 0.172, "250 K": 0.174, "300 K": 0.175, "400 K": 0.177, "500 K": 0.178, "600 K": 0.178}}, "dielectric_response": {"method": "Perturbation theory in r²SCAN+rVV10 by our DFT code, on one shifted k-point, with the ions' part from the harmonic modes at Γ. One soft mode can dominate that part in a cell.", "known_error": "These weren't checked against measurements, and defect levels in a quenched cell's gap can inflate them. In 99 chalcogenide cells the electronic constant was a median 6% above that of a method in VASP, and the static one 9%. In this cell, the program warned that the k-points may be too few for this response.", "electronic_dielectric_constant": 11.3, "static_dielectric_constant": 15.3, "mean_born_charges_e": {"As": 0.0, "Ge": 1.95, "Se": -1.74}}, "run_times": ["r²SCAN+rVV10 relaxation, perturbation theory with a field and Allen–Feldman sums in our DFT code (100 atoms): 968 s on 16 vCPUs (AMD EPYC)."]}